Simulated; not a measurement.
{"material": "amorphous SiO₂/largely crystalline HfO₂ with an oxide layer of 75% Al and 25% Sc", "family": "dipole layers between amorphous silica and largely crystalline hafnia", "design": {"dopant": "Sc", "codopant": "Al", "share": 75}, "added_cations_1e14_per_cm2": {"Al": 5.44, "Sc": 1.81}, "method": "Learned potentials made this structure. NEP89 quenched the two films, and PET-MAD relaxed them, and then, with every mass set to 25 u, melted the middle of the stack at 5000 K, held it at 3200 K for 4.5 ps, cooled it to 1400 K in 9 ps and then to 100 K, and relaxed it. r²SCAN at 500 eV (PAW, Γ point, dipole correction) then relaxed it for up to 12 steps, towards 0.12 eV/Å. Atoms tagged 0 stayed where the potentials put them, and those tagged 2 moved as one body. The undoped stacks' and crystalline oxides' values were calculated beforehand in the DFT code, with the same PAW files. A threshold shift is the vacuum step of a blank, which is the same stack with a layer of HfO₂, less this stack's.", "check_against_measurements": "This method missed its check: for six elements, differences between mean shifts were 0.32 V off, where 0.25 was allowed and predicting no change gives 0.44. That supports a large change's direction, and not its size. The other quantities are unchecked. Measured with Al alone, in other stacks: +40 mV for each 10¹⁴/cm² (Suarez-Segovia et al., IEEE Electron Device Letters), and +0.12 V for 0.56 nm of its oxide (Zheng et al., IEEE Transactions on Electron Devices, 2022). Measured with Sc alone, in other stacks: −0.05 V for a whole film of its oxide, with fixed charge taken out (Adachi et al., ECS Transactions 11(4), 157, 2007).", "limits": "There is no silicon channel, gate metal or fixed charge, and the layer was put at the interface by hand. The potentials have no explicit long-range electrostatics. PET-MAD's energies favour large dipoles more than r²SCAN's do, so it probably exaggerates differences between layers. The slab's free faces can set its gap. The melt's height is fixed by an assumed volume for each oxide, which the added thickness mostly repeats.", "note": "This is one small glass. Its step scatters from glass to glass by 0.6 to 1.2 V, depending on the layer, so only the mean of many is a prediction. A state's shares are as the DFT code divides it among the atoms, and another division would give other shares.", "zero_of_the_shifts": "The blank only adds HfO₂ to HfO₂, which should shift nothing, yet its vacuum step lies 0.26 ± 0.05 V from that of the stack with no layer, for an unknown cause. So the zero of these shifts is unsure by about that much, and those from the blank were mostly more negative than the measured ones.", "threshold_shift_of_all_cells_V": {"mean": 0.098, "standard_error": 0.076, "cells": 128, "mean_from_the_stack_with_no_layer": 0.363}, "r2SCAN": {"vacuum_step_hafnia_less_silica_eV": -1.879, "slab_gap_eV": 4.082, "highest_filled_state_shares": {"O": 0.96, "Si": 0.03, "Hf": 0.0, "Al": 0.01, "Sc": 0.01}, "lowest_empty_state_shares": {"O": 0.43, "Si": 0.0, "Hf": 0.54, "Al": 0.02, "Sc": 0.01}, "threshold_shift_V": 0.513, "largest_force_left_eV_per_angstrom": 0.83, "dopants": {"Al": {"effective_coordination_number": 4.32, "oxygen_bond_angstrom": 1.824, "share_of_its_oxygens_on_Si": 0.44, "share_of_its_oxygens_on_Hf": 0.5}, "Sc": {"effective_coordination_number": 4.5, "oxygen_bond_angstrom": 2.046, "share_of_its_oxygens_on_Si": 0.62, "share_of_its_oxygens_on_Hf": 0.12}}, "Si_O_Si_bridges": 41, "oxygens_on_one_Si": 14, "O_O_bonds": 0}, "structure_from_the_learned_potentials": {"cell_angstrom": [10.5, 10.5, 29.0], "elements": "O O O O O Si Si O Si Si Si Si O O O O O O Si O O O Si O Si Si O Si Si O O O O O O Si O O O O Si O O O O Si Si Si O O O Si Si Si O O O O O O O Si O O O Si O O Si Si O O Hf O O O Hf Hf O O O O Hf O O Hf O O Hf O Hf O O O Hf O O O O O Hf Hf O O O O O O O Hf O O O O O O O Hf Hf Hf Hf O O O O O Hf O O Hf Hf O O Hf Hf O O Hf Hf O Hf Hf O O Al Sc O O O O O O O Al O Al O Al Al O Sc Al O O", "tags": "00011101110100101100001110110011101000110001010010101100001001111000111112211211212111211122221112222112222221121112112221112222221211211211122111111111111111111111", "positions_angstrom": [[0.65, 7.372, 8.833], [7.923, 1.244, 9.062], [8.606, 9.774, 6.049], [3.329, 5.548, 16.663], [3.468, 9.452, 10.426], [7.316, 7.241, 10.171], [7.054, 9.508, 6.492], [6.01, 8.233, 10.285], [8.246, 2.807, 9.41], [5.996, 7.631, 15.292], [3.577, 5.791, 7.424], [0.87, 6.975, 15.177], [9.646, 9.429, 8.356], [1.666, 3.479, 5.497], [8.828, 7.932, 10.338], [0.365, 2.667, 7.595], [0.75, 3.075, 12.165], [2.65, 6.311, 11.401], [6.63, 6.561, 7.227], [2.725, 1.775, 7.118], [2.504, 6.864, 6.825], [7.392, 6.573, 8.672], [2.251, 2.531, 11.845], [2.148, 0.961, 11.432], [7.554, 4.542, 11.738], [6.426, 0.661, 8.799], [5.541, 0.405, 10.081], [10.335, 3.899, 11.125], [10.016, 9.482, 6.788], [9.395, 3.806, 5.724], [9.703, 2.827, 10.088], [7.084, 6.047, 11.275], [2.06, 0.007, 15.179], [0.58, 0.2, 6.605], [5.58, 9.748, 12.31], [1.262, 1.297, 7.608], [8.175, 3.65, 8.037], [7.003, 2.709, 5.798], [7.24, 3.504, 10.494], [3.101, 5.463, 13.8], [0.353, 3.848, 6.448], [1.536, 0.612, 9.037], [5.041, 6.431, 7.516], [2.886, 3.613, 10.774], [3.737, 4.37, 6.678], [2.563, 6.75, 12.976], [5.783, 1.675, 6.107], [3.136, 2.977, 6.113], [9.169, 4.664, 11.914], [4.432, 2.27, 5.38], [2.155, 7.855, 15.79], [7.929, 3.869, 6.451], [2.343, 5.108, 10.337], [2.022, 10.27, 10.355], [6.676, 9.743, 8.064], [6.801, 7.912, 6.322], [5.627, 1.62, 7.742], [6.175, 0.134, 5.665], [3.308, 8.143, 13.327], [0.434, 5.36, 7.065], [0.163, 8.031, 6.372], [10.185, 8.479, 9.578], [0.741, 9.25, 10.578], [6.976, 3.921, 13.107], [1.0, 7.005, 13.568], [0.928, 6.899, 7.278], [2.892, 5.455, 8.855], [7.207, 5.324, 6.34], [5.099, 9.512, 10.817], [2.038, 4.584, 16.405], [0.727, 4.955, 10.291], [1.363, 4.083, 17.822], [10.39, 2.578, 18.208], [1.562, 0.128, 21.607], [10.306, 8.233, 23.617], [6.84, 6.444, 20.03], [7.016, 7.547, 18.376], [3.309, 1.545, 22.091], [2.791, 3.161, 16.09], [10.211, 1.221, 19.749], [6.81, 0.175, 23.562], [1.713, 1.45, 18.07], [10.307, 6.793, 22.094], [10.248, 9.205, 19.778], [6.946, 8.848, 14.625], [8.663, 4.966, 19.599], [5.058, 7.908, 21.804], [3.386, 9.268, 18.823], [1.521, 10.4, 19.349], [8.215, 1.0, 17.726], [5.058, 9.381, 23.192], [8.569, 5.38, 21.608], [3.308, 0.176, 23.563], [8.555, 7.906, 21.806], [3.443, 2.578, 18.197], [0.803, 9.58, 17.572], [8.675, 3.586, 18.085], [6.804, 8.234, 23.62], [5.058, 2.659, 21.8], [6.81, 5.424, 23.563], [5.059, 4.131, 23.191], [1.586, 5.304, 19.564], [10.278, 1.749, 16.285], [10.311, 5.424, 23.567], [3.309, 5.426, 23.565], [3.309, 8.236, 23.618], [8.57, 0.128, 21.608], [1.561, 5.378, 21.608], [10.311, 0.174, 23.565], [10.268, 7.816, 18.303], [10.459, 3.962, 19.826], [8.559, 2.657, 21.805], [6.616, 9.244, 19.405], [9.349, 10.134, 15.471], [5.186, 6.715, 18.099], [1.558, 7.906, 21.807], [8.709, 6.414, 18.215], [3.354, 7.493, 17.565], [3.307, 6.796, 22.092], [6.806, 6.795, 22.094], [1.559, 9.381, 23.193], [8.546, 8.933, 17.768], [5.116, 3.804, 17.834], [3.292, 3.959, 19.63], [5.063, 0.132, 21.607], [10.31, 2.984, 23.615], [8.559, 9.38, 23.193], [6.807, 2.985, 23.616], [1.561, 2.656, 21.803], [1.561, 4.13, 23.192], [8.477, 10.391, 19.39], [3.311, 2.984, 23.617], [4.552, 10.447, 14.617], [5.052, 5.154, 19.481], [6.808, 1.547, 22.092], [10.383, 6.524, 20.009], [0.895, 5.38, 15.619], [8.562, 4.13, 23.192], [4.989, 10.498, 19.496], [6.816, 1.264, 19.888], [6.824, 2.63, 18.071], [10.31, 1.543, 22.091], [5.06, 5.381, 21.606], [3.333, 6.493, 19.894], [8.517, 8.609, 15.841], [3.478, 1.641, 14.768], [5.097, 2.913, 14.841], [4.622, 8.258, 15.993], [3.106, 2.519, 13.168], [7.211, 7.361, 16.361], [10.015, 7.582, 15.885], [5.723, 6.275, 14.555], [5.016, 1.255, 17.926], [0.552, 0.089, 16.08], [6.804, 3.994, 19.658], [6.757, 2.75, 14.387], [3.329, 1.201, 19.952], [3.268, 9.13, 14.788], [8.528, 1.234, 15.862], [7.487, 2.727, 16.028], [4.484, 4.817, 14.919], [6.129, 10.256, 13.836], [7.301, 1.042, 14.25], [1.504, 6.798, 18.099]]}, "structure_after_r2SCAN": {"cell_angstrom": [10.5, 10.5, 29.0], "elements": "O O O O O Si Si O Si Si Si Si O O O O O O Si O O O Si O Si Si O Si Si O O O O O O Si O O O O Si O O O O Si Si Si O O O Si Si Si O O O O O O O Si O O O Si O O Si Si O O Hf O O O Hf Hf O O O O Hf O O Hf O O Hf O Hf O O O Hf O O O O O Hf Hf O O O O O O O Hf O O O O O O O Hf Hf Hf Hf O O O O O Hf O O Hf Hf O O Hf Hf O O Hf Hf O Hf Hf O O Al Sc O O O O O O O Al O Al O Al Al O Sc Al O O", "tags": "00011101110100101100001110110011101000110001010010101100001001111000111112211211212111211122221112222112222221121112112221112222221211211211122111111111111111111111", "positions_angstrom": [[0.65, 7.372, 8.833], [7.923, 1.244, 9.062], [8.606, 9.774, 6.049], [3.342, 5.293, 16.691], [3.468, 9.451, 10.388], [7.338, 7.235, 10.167], [7.054, 9.508, 6.492], [6.032, 8.22, 10.308], [8.254, 2.796, 9.393], [5.968, 7.386, 15.118], [3.577, 5.791, 7.424], [0.882, 6.769, 15.097], [9.646, 9.429, 8.356], [1.666, 3.479, 5.497], [8.845, 7.922, 10.345], [0.365, 2.667, 7.595], [0.806, 3.039, 12.182], [2.558, 6.438, 11.266], [6.63, 6.561, 7.227], [2.725, 1.775, 7.118], [2.504, 6.864, 6.825], [7.392, 6.573, 8.672], [2.326, 2.578, 11.809], [2.249, 0.997, 11.429], [7.521, 4.487, 11.715], [6.426, 0.661, 8.799], [5.551, 0.398, 10.087], [10.325, 3.838, 11.179], [10.016, 9.482, 6.788], [9.395, 3.806, 5.724], [9.694, 2.802, 10.113], [7.121, 6.008, 11.262], [2.046, -0.128, 15.096], [0.58, 0.2, 6.605], [5.51, 9.743, 12.304], [1.262, 1.297, 7.608], [8.175, 3.65, 8.037], [7.003, 2.709, 5.798], [7.221, 3.472, 10.471], [3.058, 5.48, 13.568], [0.353, 3.848, 6.448], [1.536, 0.612, 9.037], [5.041, 6.431, 7.516], [2.885, 3.697, 10.748], [3.737, 4.37, 6.678], [2.476, 6.797, 12.857], [5.783, 1.675, 6.107], [3.136, 2.977, 6.113], [9.111, 4.489, 12.02], [4.432, 2.27, 5.38], [2.153, 7.671, 15.698], [7.929, 3.869, 6.451], [2.272, 5.167, 10.303], [2.038, 10.287, 10.353], [6.676, 9.743, 8.064], [6.801, 7.912, 6.322], [5.627, 1.62, 7.742], [6.175, 0.134, 5.665], [3.218, 8.175, 13.224], [0.434, 5.36, 7.065], [0.163, 8.031, 6.372], [10.198, 8.49, 9.579], [0.745, 9.279, 10.583], [6.752, 3.843, 13.035], [0.928, 6.946, 13.487], [0.928, 6.899, 7.278], [2.892, 5.455, 8.855], [7.207, 5.324, 6.34], [5.091, 9.5, 10.801], [2.122, 4.341, 16.297], [0.66, 4.943, 10.346], [1.316, 3.901, 17.686], [10.469, 2.353, 18.15], [1.567, -0.204, 21.508], [10.311, 7.902, 23.518], [6.867, 6.154, 19.925], [7.018, 7.233, 18.242], [3.314, 1.213, 21.992], [2.727, 2.839, 16.044], [10.193, 0.928, 19.63], [6.816, -0.157, 23.463], [1.721, 1.187, 18.004], [10.312, 6.462, 21.995], [10.227, 8.907, 19.672], [6.915, 8.672, 14.554], [8.666, 4.669, 19.507], [5.063, 7.576, 21.705], [3.363, 9.007, 18.728], [1.499, 10.105, 19.235], [8.052, 0.635, 17.57], [5.064, 9.049, 23.093], [8.574, 5.048, 21.509], [3.313, -0.156, 23.465], [8.56, 7.574, 21.707], [3.465, 2.287, 18.119], [0.753, 9.355, 17.462], [8.678, 3.204, 18.094], [6.81, 7.902, 23.521], [5.063, 2.328, 21.701], [6.815, 5.092, 23.464], [5.064, 3.799, 23.092], [1.598, 5.054, 19.448], [10.226, 1.499, 16.248], [10.316, 5.093, 23.468], [3.314, 5.094, 23.466], [3.314, 7.904, 23.519], [8.574, -0.204, 21.509], [1.566, 5.046, 21.509], [10.316, -0.158, 23.466], [10.248, 7.52, 18.188], [10.496, 3.69, 19.754], [8.564, 2.325, 21.706], [6.605, 8.94, 19.271], [9.336, 9.884, 15.374], [5.198, 6.453, 18.022], [1.563, 7.574, 21.708], [8.7, 6.092, 18.084], [3.376, 7.185, 17.421], [3.312, 6.464, 21.994], [6.811, 6.463, 21.995], [1.564, 9.049, 23.094], [8.527, 8.63, 17.637], [5.127, 3.492, 17.803], [3.261, 3.679, 19.529], [5.068, -0.2, 21.508], [10.315, 2.652, 23.516], [8.564, 9.048, 23.094], [6.812, 2.653, 23.518], [1.566, 2.325, 21.704], [1.566, 3.798, 23.093], [8.451, 10.103, 19.262], [3.316, 2.652, 23.518], [4.556, 10.337, 14.66], [5.044, 4.865, 19.376], [6.813, 1.215, 21.993], [10.359, 6.227, 19.903], [1.024, 5.163, 15.444], [8.567, 3.798, 23.093], [4.964, 10.173, 19.39], [6.844, 0.968, 19.808], [6.811, 2.335, 18.036], [10.315, 1.212, 21.992], [5.065, 5.049, 21.507], [3.344, 6.198, 19.826], [8.504, 8.35, 15.743], [3.466, 1.524, 14.651], [5.094, 2.783, 14.789], [4.616, 8.02, 15.858], [3.328, 2.692, 13.06], [7.166, 7.062, 16.196], [10.011, 7.308, 15.824], [5.676, 6.148, 14.202], [5.02, 0.945, 17.846], [0.519, -0.127, 15.99], [6.799, 3.707, 19.604], [6.763, 2.586, 14.414], [3.345, 0.917, 19.866], [3.255, 9.003, 14.769], [8.504, 0.988, 15.806], [7.526, 2.541, 15.987], [4.714, 4.455, 13.698], [6.114, 10.111, 13.842], [7.298, 0.894, 14.191], [1.511, 6.615, 18.036]]}, "run_times": ["melt and quench of 2 cells with the learned potential PET-MAD, 64 runs (164 atoms): 2,439 to 7,395 s each on 4 vCPUs (AMD EPYC, Intel Xeon).", "r²SCAN relaxation, 128 runs (164 atoms): 96 to 941 s each on 16 vCPUs (AMD EPYC, Intel Xeon).", "HSE06 single point, 4 runs (164 atoms): 360 to 808 s each on 16 vCPUs (AMD EPYC, Intel Xeon)."]}